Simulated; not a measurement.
{"formula": "CaTcO3", "space_group": "Pnma", "property": "Bader charges", "method": {"name": "r²SCAN, with Bader's analysis of the density", "program": "our DFT code", "known_error": "In our tests on over 100 crystals, our DFT code's and VASP's mean charges of an element differed by 0.01 e in the median, and by about 0.3 e at most, in perchlorates, where our DFT code's match a calculation with all the electrons."}, "notes": ["A Bader charge is not an oxidation state: in a salt it's usually smaller, and in an alloy it also counts how the atoms share the space.", "Our own script averages the atoms' charges, and gives any maximum of the density on a bond between two like atoms of a non-metal or metalloid to those atoms.", "The remaining notes are on the crystal's structure and ground state.", "r²SCAN can choose the wrong magnetic order, or give one to a crystal that really has none."], "caution": "The crystal's structure or ground state is in some doubt; see the notes after the results.", "structure": {"cell": {"a": 5.559, "b": 7.723, "c": 5.397}, "sites": [["Ca", "4c", 0.0539, 0.25, 0.4869], ["Tc", "4a", 0, 0, 0], ["O", "4c", 0.4728, 0.25, 0.5925], ["O", "8d", 0.2041, 0.5476, 0.7007]], "relaxed_in": "r²SCAN", "starting_structure": "a measured one from the Crystallography Open Database"}, "values": {"mean_charges_e": {"Ca": 1.6, "Tc": 2.09, "O": -1.23}, "mean_basin_volumes_Å3": {"Ca": 11.3, "Tc": 10.4, "O": 12.1}}, "ground_state": {"method": "r²SCAN", "program": "our DFT code", "energy_above_hull_meV_per_atom": 0, "magnetic_order": "antiferromagnetic"}, "notes_on_the_results": {"notes": ["The remaining notes are on the crystal's structure and ground state.", "Without a U, the gap in r²SCAN of a compound with moments on an open d shell can be several times too narrow."]}, "run_times": {"this_property": ["Our DFT code, r²SCAN single point with Bader charges (20 atoms, 180 k-points, spin-polarised): 29 s on 16 vCPUs (AMD EPYC)."]}}